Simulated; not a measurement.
{"formula": "EuAl2Ge2", "space_group": "P-3m1", "property": "surface energy and work function", "of": {"face": "(0 0 0 1)", "termination": "half a plane of Eu, with Ge at 1.91 Å beneath it as cut"}, "method": {"name": "r²SCAN on a slab", "program": "dft", "known_error": "In our r²SCAN tests on four faces of Fe and Ni, work functions were 0.25 to 1.0 eV too low, and Fe's mean surface energy matched measurement; other magnets' are untested."}, "notes": ["The slab was started in the crystal's magnetic order, and no other was tried at the face.", "The surface stress is rough: in our test on one face of a metal, it went from 0.8 to 1.9 N/m with the mesh and the thickness.", "The moments are sizes, for each element's outermost atoms, however deep those lie. Each is within a sphere whose radius is about 0.4 of its atom's shortest bond, so a change in that bond at the face changes the value by that alone.", "The cut leaves half of one plane on each side, and a face that ends in a whole plane can have very different values.", "The cut breaks 19.5 Eu–Al (3.61 Å) and 19.5 Eu–Ge (3.10 Å) bonds per nm², for the two new faces together.", "The slab is bare and stoichiometric. A learned potential (PET-OMat) chose its cut and starting positions, from which r²SCAN relaxed it. A reconstruction may have been missed, and no other thickness was tried.", "The remaining notes are on the crystal's structure and ground state.", "r²SCAN puts Eu's filled 4f levels too high, which narrows the gap of a compound of divalent Eu or closes it, and its volume can be 5% too small.", "r²SCAN can choose the wrong magnetic order in a metal."], "caution": "The crystal's structure or ground state is in some doubt; see the notes after the results.", "structure": {"cell": {"a": 4.217, "c": 7.186}, "sites": [["Eu", "1a", 0, 0, 0], ["Al", "2d", "1/3", "2/3", 0.3709], ["Ge", "2d", "1/3", "2/3", 0.7339]], "relaxed_in": "r²SCAN", "starting_structure": "a measured one from the Crystallography Open Database", "slab": {"atoms": 20, "thickness_A": 14.4, "surface_cell": {"a": 4.22, "b": 7.3, "gamma": 90.0}}}, "values": {"surface_energy_J_per_m2": 1.07, "work_function_eV": 2.09, "tensile_surface_stress_averaged_over_directions_N_per_m": 0.5, "outer_atoms_move_out_from_slab_middle_A": {"Eu": -0.26}, "moment_within_spheres_of_topmost_atoms_μB": {"Eu": 6.87}, "their_moment_within_spheres_in_the_crystal_μB": {"Eu": 6.79}}, "ground_state": {"method": "r²SCAN", "program": "dft", "energy_above_hull_meV_per_atom": 0, "magnetic_order": "ferromagnetic", "kind_of_order_is_decided_in_this_method": false}, "notes_on_the_results": {"notes": ["Another cut of this face gives 0.9 J/m².", "The remaining notes are on the crystal's structure and ground state.", "The magnetic order is undecided, since the lowest states are too close to rank with confidence."]}, "run_times": {"this_property": ["The learned potential PET-OMat, first guess at the structure, which DFT may not use (5 atoms): 10 s on 4 vCPUs (AMD EPYC).", "The learned potential PET-OMat, screening and relaxations of candidate slabs, 3 runs (at most 96 atoms): from 18 s (1 face) to 3.2 min (12 faces) on 16 vCPUs, summing to 4.3 min.", "r²SCAN relaxation in a fixed cell, 5 runs (spin-polarised, cell with vacuum, 5 steps): from 15 s (10 atoms, 81 k-points) to 2.4 min (30 atoms, 30 k-points) on 16 vCPUs (AMD EPYC), summing to 5.7 min.", "r²SCAN single point, 10 runs (spin-polarised): from 9 s (5 atoms, 1,690 k-points) to 85 s (30 atoms, 56 k-points, cell with vacuum) on 16 vCPUs (AMD EPYC), summing to 7.4 min.", "Together these used 4.6 vCPU-hours.", "These runs were for 5 cuts of its faces together."]}}